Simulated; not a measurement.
{"formula": "RbCo2ScBr8", "space_group": "C2/m", "property": "relaxed structure and formation energy", "method": {"name": "r²SCAN+U+rVV10 (U = 2.3 eV on Co)", "program": "dft", "known_error": "On oxides and halides with a U in our tests, it missed measured formation enthalpies by 0.03 eV per atom and volumes by 2% on average. Its competing phases and elements may have used any of our builds. Put on one zero, their energies agreed within 0.13 meV per atom in nine of ten, but about one magnetic run in fifty ended in another state."}, "notes": ["A learned potential took the relaxation's first steps, and DFT finished it. No distortion of lower symmetry was looked for, except any that an order of spins or orbitals brings, so the crystal may be unstable against one.", "The hull is built from a list of measured and predicted phases of these elements, in the same method. Most of those were relaxed by a learned potential and then loosely by DFT, which in a few left the potential's cell as it was.", "The energies of the metals with a U, and of O₂, F₂ and Cl₂, each have a shift that is fitted to measured formation enthalpies.", "A label such as Br1 counts that element's sites, in the structure's order.", "Our list of phases has no other structure of this formula, so none was compared.", "In our tests on five chlorides and bromides, the gap in r²SCAN with a U was up to 1.5 eV too narrow.", "r²SCAN+U+rVV10 can choose the wrong magnetic order, or give one to a crystal that really has none."], "caution": "Some of these results are doubtful; see the notes after them.", "structure": {"cell": {"a": 10.798, "b": 7.448, "c": 9.55, "beta": 99.3}, "sites": [["Rb", "2a", 0, 0, 0], ["Co", "4i", 0.3891, 0, 0.7104], ["Sc", "2c", 0, 0, 0.5], ["Br", "4i", 0.2411, 0, 0.489], ["Br", "4i", 0.3167, 0, 0.9293], ["Br", "8j", 0.0352, 0.2479, 0.7034]], "relaxed_in": "r²SCAN+U+rVV10 (U = 2.3 eV on Co)", "before_relaxation": {"source": "a calculated one from the Alexandria database", "space_group": "C2/m", "cell": {"a": 11.1, "b": 7.553, "c": 10.058, "beta": 96.21}, "sites": [["Rb", "2a", 0, 0, 0], ["Co", "4i", 0.3804, 0, 0.7031], ["Sc", "2c", 0, 0, 0.5], ["Br", "4i", 0.2387, 0, 0.5038], ["Br", "4i", 0.3092, 0, 0.9125], ["Br", "8j", 0.0165, 0.2471, 0.6946]]}}, "values": {"formation_energy_eV_per_atom": -1.262, "energy_above_hull_meV_per_atom": 79, "band_gap_eV": 2.6, "gap_is_direct": false, "least_direct_gap_eV": 2.69, "density_g_per_cm3": 3.89, "volume_Å3_per_atom": 31.58, "magnetic_order": "antiferromagnetic", "kind_of_order_is_decided_in_this_method": true, "net_moment_μB_per_formula_unit": 0.0, "dimensions_of_bonding": 3, "is_polar": false, "nearest_neighbours_Å": {"Co–Br": 2.35, "Sc–Br": 2.62, "Rb–Br": 3.45}, "neighbours": {"Rb": "10 Br (4 at 3.45, 2 at 3.59 and 4 at 4.22 Å) [2 more Br at 4.97 Å]", "Co": "4 Br (1 at 2.35, 1 at 2.44 and 2 at 2.46 Å) [CoBr₄ tetrahedron, angles 99 to 120°]", "Sc": "6 Br (2 at 2.62 and 4 at 2.66 Å) [ScBr₆ octahedron]", "Br1": "1 Co at 2.44 Å and 1 Sc at 2.62 Å (Co–Br–Sc 119°)", "Br2": "1 Co at 2.35 Å and 3 Rb (1 at 3.59 and 2 at 4.22 Å)", "Br3": "1 Co at 2.46 Å, 1 Sc at 2.66 Å (Co–Br–Sc 122°) and 1 Rb at 3.45 Å"}, "lowest_mixture_of_other_formulas": [{"formula": "CoBr2", "space_group": "P-3m1", "share_of_atoms": 0.5, "formation_energy_eV_per_atom": -0.679, "structure_is_from": "the Materials Project"}, {"formula": "Rb3Sc2Br9", "space_group": "P6_3/mmc", "share_of_atoms": 0.389, "formation_energy_eV_per_atom": -2.017, "structure_is_from": "the Materials Project"}, {"formula": "ScBr3", "space_group": "R-3", "share_of_atoms": 0.111, "formation_energy_eV_per_atom": -1.954, "structure_is_by_analogy": true}], "energy_above_that_mixture_meV_per_atom": 79}, "notes_on_the_results": {"notes": ["The lowest orders that were compared lie within 1 meV per magnetic atom of each other, so in this method the crystal would order only below about 10 K, if at all, unless other pairs of spins couple more strongly.", "Through its 4 Br, Co shares corners with 3 Sc. Through its 6 Br, Sc shares corners with 6 Co. That count leaves out Rb.", "The formation energy is relative to bcc Rb, Co's fitted energy, hcp Sc (ferromagnetic in r²SCAN+rVV10, unlike the real metal; the moments lower that metal by about 40 meV per Sc atom) and solid Br₂.", "Occupations of the d shells' natural orbitals, out of 1 for each spin, with U = 2.3 eV on Co: Co, majority 1.00 × 5 and minority 0.99 × 2, 0.13, 0.11, 0.10.", "The electrons with a U may settle in several states, and this is the lowest that a search found in this cell.", "The band gap is indirect, from the zone-boundary point k = (0, 0, 0.5) to the zone-boundary point k = (1, 0, −0.5). The least direct gap lies at the zone-boundary point k = (0, 0, 0.5). Here k is in the reciprocal axes of the conventional cell."]}, "run_times": {"relaxation_and_ground_state": ["The learned potential PET-OMat, first guess at the structure, which DFT may not use (12 atoms): 8 s on 4 vCPUs (AMD EPYC).", "r²SCAN+U+rVV10 single point, 11 runs (12 atoms): from 22 s (30 k-points, spin-polarised, light settings) to 49 s (30 k-points, spin-polarised) on 4 vCPUs (Intel Xeon), summing to 6.6 min.", "r²SCAN+U+rVV10 single point, 18 runs (spin-polarised): from 16 s (24 atoms, 15 k-points, light settings) to 58 s (12 atoms, 108 k-points) on 16 vCPUs (Intel Xeon), summing to 8.3 min.", "r²SCAN+U+rVV10 search for the lowest filling of the orbitals, 2 runs (12 atoms, 9 k-points, spin-polarised, light settings): 61 s to 3.7 min each on 4 vCPUs (Intel Xeon).", "r²SCAN+U+rVV10 relaxation, 2 runs (12 atoms, 30 k-points, spin-polarised): 19 s (2 steps) and 27 s (7 steps) on 16 vCPUs (Intel Xeon).", "r²SCAN+U+rVV10 single point with band energies, 2 runs (12 atoms, 108 k-points, spin-polarised): 53 s (bands at 31 k-points) and 64 s (bands at 67 k-points) on 16 vCPUs (Intel Xeon).", "Together these used 3.7 vCPU-hours."]}}